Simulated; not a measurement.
{"formula": "Y3PtZn3", "space_group": "Imm2", "property": "orbital make-up of the electronic states", "method": {"name": "r²SCAN, with Löwdin's projections of the states", "program": "our DFT code", "known_error": "In our tests on 61 crystals, our DFT code and VASP agreed within 0.05 eV on a centre and 1 point on a share nine times in ten, but another choice of orbitals often changes a share by 10 to 60% of itself, and typically moves a centre by 0.1 eV, or by 0.3 for an early metal's d and 0.7 for a metal's p."}, "notes": ["Our DFT code projects the states on free atoms' orbitals, made orthogonal by Löwdin's method, and our own script averages over energy, so counts and shares are approximate.", "A shell's centre is the mean energy of the middle 80% of its filled states, over all its element's atoms, and its marks are the means around their 10% and 90% points. Its count includes its share of the bonds, so a formally empty shell has one too.", "In our tests against measurement (in arXiv:1505.05245 and arXiv:2007.11150), r²SCAN put the d states of Zn and Cd 1.6 to 3.2 eV too high.", "Energies are from the Fermi level, and states are counted down to −12 eV, or −17 for Y 4d and Zn 3d. A shell may have gaps between its marks, so its centre is a mean and needn't be a level. Weight in a distant band can pull a mark far out, and the centre too.", "Densities of states are of both spins, and are converged to about 5%, except beside narrow peaks and in dips. Those at the Fermi level are averaged over about 0.1 eV, so beside a steep edge they take in its tail.", "The rest of the states lies in shells that aren't named, such as most elements' outer s, or in no orbital, as between the atoms. Most metals' empty p shells aren't projected on, so their neighbours' counts and shares take in part of that weight.", "The d shell of Y is wide enough to take in part of the neighbours' states, so its weight in the filled states and at the Fermi level can be too high.", "These states are calculated without spin–orbit coupling, which would split Pt 5d."], "caution": "The crystal's structure or ground state is in some doubt; see the notes after the results.", "values": {"filled_shells": {"Y 4d": {"electrons_per_atom": 2.3, "centre_eV": -1.9, "lower_mark_eV": -5.2, "upper_mark_eV": -0.2}, "Pt 5d": {"electrons_per_atom": 9.1, "centre_eV": -3.57, "lower_mark_eV": -4.7, "upper_mark_eV": -2.5}, "Zn 3d": {"electrons_per_atom": 9.9, "centre_eV": -7.33, "lower_mark_eV": -7.6, "upper_mark_eV": -7.0}}, "states_at_the_fermi_level_per_eV_per_atom": 0.75, "mean_states_per_eV_per_atom_in_ranges_from_the_fermi_level": {"−1.5 to 0 eV": 0.58, "−0.3 to 0 eV": 0.71, "0 to 0.3 eV": 0.79, "0 to 1.5 eV": 0.73}, "shares_at_the_fermi_level_percent": {"Y 4d": 63, "Pt 5d": 3, "Zn 3d": 1, "the rest": 33}, "states_at_the_fermi_level_per_eV_per_atom_of_its_element": {"Y 4d": 1.11, "Pt 5d": 0.15, "Zn 3d": 0.011}}, "structure": {"cell": {"a": 3.754, "b": 4.362, "c": 18.868}, "sites": [["Y", "2a", 0, 0, 0], ["Y", "2a", 0, 0, 0.3743], ["Y", "2b", 0, 0.5, 0.176], ["Pt", "2b", 0, 0.5, 0.6167], ["Zn", "2a", 0, 0, 0.5409], ["Zn", "2a", 0, 0, 0.8226], ["Zn", "2b", 0, 0.5, 0.7508]], "relaxed_in": "r²SCAN", "starting_structure": "a guess, made by putting other elements into a known structure and scaling its cell"}, "ground_state": {"method": "r²SCAN", "program": "our DFT code", "energy_above_hull_meV_per_atom": 63, "magnetic_order": "ferromagnetic", "kind_of_order_is_decided_in_this_method": false}, "notes_on_the_results": {"notes": ["Within 1.5 eV of the Fermi level the density of states, per eV and atom and averaged over about 0.1 eV, is highest (0.80) at +0.25 eV. Within 1.5 eV of the Fermi level it is lowest (0.29) at the lower end of that range.", "The remaining notes are on the crystal's structure and ground state.", "The magnetic order is undecided, since a rougher run with opposed spins, which are slight within the atomic spheres, ended near or below parallel spins and wasn't followed up. DFT often gives a metal weak moments that the real one lacks, so this one's may not be real."]}, "run_times": {"this_property": ["Our DFT code, r²SCAN single point with density of states (7 atoms, 10×10×10 k-mesh, 18×18×18 k-mesh for the density of states, spin-polarised): 4.8 min on 16 vCPUs (Intel Xeon)."]}}